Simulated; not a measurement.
{"formula": "BaZn2F6", "space_group": "C2/m", "property": "lattice thermal conductivity", "of": {"temperature_K": 300}, "method": {"name": "harmonic phonons by finite displacements in r²SCAN", "program": "Our DFT code for the forces and phonopy 4.13 for the interpolation, with our own scripts for the force constants and sums", "known_error": "In our tests of r²SCAN, 11 of 136 crystals with a measured structure had an imaginary mode, and in 7 crystals whose lowest mode was at 20i to 73i cm⁻¹, VASP's lay within 9 cm⁻¹ of it."}, "notes": ["Wavevectors q are in the reciprocal axes of the conventional cell.", "The remaining notes are on the crystal's structure and ground state.", "The gap of a halide in r²SCAN is typically 25 to 35% too narrow, by our tests."], "caution": "Some of these results are doubtful; see the notes after them.", "values": {"conductivity_W_per_m_K": null}, "structure": {"cell": {"a": 10.124, "b": 4.143, "c": 7.699, "beta": 117.62}, "sites": [["Ba", "2a", 0, 0, 0], ["Zn", "4i", 0.1722, 0, 0.5839], ["F", "4i", 0.0152, 0, 0.6737], ["F", "4i", 0.2901, 0, 0.4247], ["F", "4i", 0.3289, 0, 0.8571]], "relaxed_in": "r²SCAN", "starting_structure": "a calculated one from the Alexandria database"}, "ground_state": {"method": "r²SCAN", "program": "our DFT code", "energy_above_hull_meV_per_atom": 52, "magnetic_order": "none"}, "notes_on_the_results": {"notes": ["No conductivity was calculated, since the Boltzmann equation needs every phonon to be real.", "There are imaginary modes at 2 of the 6 wavevectors that were calculated. The lowest calculated mode is 22i cm⁻¹ at q = (1/2, 1/2, 1/2). It has 69% of its kinetic energy on Ba and 28% on F. Ba moves furthest. So the crystal would probably distort at 0 K, unless zero-point motion prevents it. Heat can make such a structure stable, which harmonic phonons can't show.", "The remaining notes are on the crystal's structure and ground state.", "Another structure of this formula, one from Alexandria in space group P-31m, lies 28 meV per atom below the crystal."]}, "run_times": {"this_property": ["Our DFT code, r²SCAN single point, 81 runs: from 10 s (9 atoms, 96 k-points) to 26 s (18 atoms, 48 k-points) on 4 vCPUs, summing to 26 min.", "Our DFT code, r²SCAN DFPT permittivity and Born charges with their ground state (9 atoms, 72 k-points, further k-points of its own for the field's response): 11 s on 16 vCPUs (AMD EPYC).", "phonopy, phonon spectrum and thermal properties from given force constants (9 atoms): 3 s on 4 vCPUs (AMD EPYC).", "phonopy, phonon density of states from given force constants (9 atoms): 2 s on 4 vCPUs (AMD EPYC).", "Together these used 1.8 vCPU-hours."]}}